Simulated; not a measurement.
{"formula": "Cu2BeSnS4", "space_group": "I-42m", "property": "point defect", "of": {"defect": "N on S's site"}, "method": {"name": "r²SCAN supercell at one k-point, searched from several starting structures in PBEsol, corrected for its size, and set against HSE06's band edges", "program": "VASP 6.6.1, with our DFT code for the band edges and the permittivity, and pydefect 0.10.1 for the correction", "known_error": "Twenty-four acceptors' levels were 0.26 eV from measured ones on average, and mostly too deep; formation energies were 0.5 eV off for Schottky and Frenkel pairs, nearly all in halides, and a like calculation of neutral oxygen vacancies was 0.8 eV off."}, "notes": ["Charges from +1 to −1 were calculated, in a supercell of 48 atoms whose images lie 9.9 Å apart. There, at one mean-value k-point, away from Γ, VASP relaxed eight defect structures with PBEsol, and then, with r²SCAN, the best at each charge that the defect held. A relaxation stops, often at its first step in the second functional, once it is predicted to gain under 4 meV more in the first or 8 meV in the second, and that gain is counted. One that runs out of steps may have up to 50 meV left. The size correction (after Kumagai and Oba) uses a static permittivity of 9.6 to 10.8 by axis, from our DFT code's perturbation theory with r²SCAN. That functional gives this crystal a direct gap of only 0.34 eV, so the permittivity is a rough one, from a coarse k-mesh that avoids the points of high symmetry.", "N₂ is taken as no richer than at 1000 K and 1 bar, and all else is at 0 K.", "The remaining notes are on the crystal's structure and ground state.", "r²SCAN puts Cu's and Ag's filled d levels too high, so such a compound's gap is typically 0.6 to 1.1 eV too narrow, and can close."], "caution": "Some of these results are doubtful; see the notes after them.", "structure": {"cell": {"a": 5.23, "c": 10.712}, "sites": [["Cu", "4d", 0, 0.5, 0.25], ["Be", "2a", 0, 0, 0], ["Sn", "2b", 0, 0, 0.5], ["S", "8i", 0.2243, 0.2243, 0.1255]], "relaxed_in": "r²SCAN", "starting_structure": "a calculated one, made by putting other elements into a structure from the Materials Project or the Crystallography Open Database and relaxing it with the learned potential PET-OMat"}, "values": {"host_band_gap_eV": 1.16, "stable_charges": [0, -1], "transition_levels": [{"charges": "0/-1", "above_valence_band_eV": 0.8, "below_conduction_band_eV": 0.36}], "formation_energy_with_fermi_level_at_valence_band_top_eV": {"0": 2.06, "-1": 2.86}, "formation_energy_with_fermi_level_in_mid_gap_eV": 2.06, "growth_for_these_energies": {"favours_the_defect": "most", "chemical_potentials_from_elements_at_0_K_eV": {"N": -1.03, "S": -0.84}, "in_equilibrium_with": ["the phases into which the crystal would decompose, in its place", "elemental Cu", "N₂ gas at 1000 K and 1 bar", "solid SnS from the Materials Project", "solid Cu₃SnS₄ from Alexandria"]}, "unpaired_electrons": {"0": 1, "-1": 0}}, "ground_state": {"method": "r²SCAN", "program": "our DFT code", "energy_above_hull_meV_per_atom": 26, "magnetic_order": "none"}, "notes_on_the_results": {"notes": ["Aligned by the mean electrostatic potential, HSE06's valence-band top lies 0.69 eV below r²SCAN's, and its conduction-band bottom 0.10 eV above r²SCAN's, whose gap is 0.36 eV with the supercell's settings. These values leave out spin–orbit coupling, which hardly changes the ground state's gap. Unless it is said below, a deep level stays put while those edges move, so its depth changes by that edge's shift.", "At a charge of −1, it has 1 Be at 1.65 Å, 2 Cu at 1.99 Å and 1 Sn at 2.05 Å, where S had 1 Be at 2.13 Å, 2 Cu at 2.29 Å and 1 Sn at 2.44 Å. At a charge of 0, with one unpaired electron and 57% of the atoms' spin on two Cu and one N, it has 1 Be at 1.66 Å, 2 Cu at 1.96 Å and 1 Sn at 2.08 Å, where S had 1 Be at 2.13 Å, 2 Cu at 2.29 Å and 1 Sn at 2.44 Å.", "These energies put the crystal 26 meV per atom above its competing phases of other formulas, which is within the functional's error, so it is taken as level with them, which narrows the chemical potentials' range or fixes them.", "The following capture's numbers are only for information, and aren't settled, since its level may in truth be shallow. At a charge of −1 the defect can capture a hole from the valence-band top, which frees 0.80 eV. The atoms then move, by 1.7 amu^½ Å in mass-weighted distance, and give 0.11 eV to phonons, so the emission peaks at 0.69 eV. Of that relaxation, 0.05 eV is the correction for the cell's size, mostly for the ions' polarisation beyond it. The motion and its forces are only those within the cell. They relax too little within the cell for the phonons' energy to be told from noise, but by a classical estimate the band is 0.17 eV wide at half its height at 300 K. As it came, that energy is 28 meV, for a Huang–Rhys factor of 3.7, which is only for information. The two states' parabolas cross 1.1 eV up, which is the classical barrier to capture without light. Any error in HSE06's gap passes into these energies.", "With the Fermi level at the valence-band top, the formation energy is 3.21 eV at a charge of +1. By these runs that charge is never stable, and in a larger cell the defect may not keep it.", "The depth of the level (0/−1) is nearly all the valence-band top's move to HSE06's and the size correction, so it may in truth be shallow. Only the nearest neighbours are listed, so longer bonds may be left out."]}, "run_times": {"this_property": ["Our DFT code, HSE06 single point with band energies (8 atoms, 5×5×5 k-mesh, bands at 1 k-point): 39 s on 16 vCPUs (AMD EPYC).", "Our DFT code, r²SCAN single point with band energies (8 atoms, 147 k-points, bands at 4 k-points): 9 s on 4 vCPUs (AMD EPYC).", "Our DFT code, r²SCAN DFPT permittivity and Born charges with their ground state (8 atoms, 75 k-points): 4.8 min on 4 vCPUs (AMD EPYC).", "Our DFT code, r²SCAN DFPT Γ-point phonons with their ground state (8 atoms, 75 k-points): 15 min on 4 vCPUs (AMD EPYC).", "pydefect, finite-size charge corrections, 13 runs: 2 s each on 4 vCPUs (AMD EPYC), summing to 26 s.", "Its runs, timed or not, include those on the perfect crystal, and any on an element, but not those behind its hull of competing phases."]}}